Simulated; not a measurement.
{"formula": "V5CrRu2", "space_group": "I4/mmm", "property": "magnetic moments under pressure", "method": {"name": "r²SCAN, from cells of slightly less and more volume with the shape and atoms relaxed, at 0 K", "program": "dft", "known_error": "In our tests of r²SCAN on three strongly magnetic metals, the net moment's fall with pressure was within 12% of the measured one in two of them, but three times too small in YFe₂, and in 29 crystals whose d ln m/d ln V was 1 or more, another meta-GGA found no magnetic order in half, and typically differed by a factor of two in the rest."}, "notes": ["The remaining notes are on the crystal's structure and ground state.", "r²SCAN puts the magnetic metals Cr, Fe and Co too low in energy beside many of their compounds, so one that has been made can seem unstable, most of all where that element is among its competing phases.", "r²SCAN can give a metal moments that are too large, or that the real one lacks, and can choose the wrong order."], "values": {"log_moment_slope_with_log_volume": 10.3, "hydrostatic_bulk_modulus_GPa": 214}, "structure": {"cell": {"a": 4.181, "c": 11.905}, "sites": [["V", "2a", 0, 0, 0], ["V", "8g", 0, 0.5, 0.1215], ["Cr", "2b", 0, 0, 0.5], ["Ru", "4e", 0, 0, 0.2505]], "relaxed_in": "r²SCAN", "starting_structure": "a calculated one from the Alexandria database"}, "ground_state": {"method": "r²SCAN", "program": "dft", "energy_above_hull_meV_per_atom": 22, "magnetic_order": "ferrimagnetic"}, "notes_on_the_results": {"notes": ["With 2% less and more volume (steps of 0.02 in ln V), and the shape and atoms relaxed, in the same magnetic order, the pressure changes by +4.57 and −3.99 GPa, which is a bulk modulus of 214 GPa. Each 1% of volume changes a by 0.34% and c by 0.32%.", "The integral of the spin density's size, which is 0.50 μB per atom, changes by −19.15% when squeezed and by +22.17% when stretched, so d ln m/d ln V is 10.33. The net moment changes by −0.026 and +0.008 μB per formula unit."]}, "run_times": {"this_property": ["r²SCAN relaxation in a fixed cell, 5 runs (8 atoms, 864 k-points, spin-polarised): from 8 s (1 step) to 29 s (3 steps) on 16 vCPUs, summing to 1.7 min."]}}